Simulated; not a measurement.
{"formula": "Y4CuZn2Ga", "space_group": "R-3m", "property": "plasma frequency and Fermi velocity", "method": {"name": "r²SCAN", "program": "The DFT code and BoltzTraP2 26.3.1", "known_error": "In our tests on 28 metals, its plasma frequencies missed the measured ones by 13% in the median and were mostly too high, most of all in the magnets Fe and FeSn, at 1.7 and 2.6 times the measured."}, "notes": ["BoltzTraP2 interpolated the bands from 826 irreducible k-points. The sums over the Fermi surface are at 300 K, without spin–orbit coupling. The plasma frequency is Drude's, unscreened. All electrons are taken to have one mean free path λ, which isn't calculated. Correlations that make electrons heavier are left out."], "values": {"plasma_frequency_eV": 3.77, "rms_fermi_velocity_1e5_m_per_s": 3.94, "resistivity_times_mean_free_path_1e-16_ohm_m2": 14.6, "lowest_plasma_frequency_eV": 3.74, "highest_plasma_frequency_eV": 3.82, "resistivity_times_mean_free_path_along_best_axis_1e-16_ohm_m2": 14.6, "resistivity_times_mean_free_path_along_worst_axis_1e-16_ohm_m2": 14.7}, "structure": {"cell": {"a": 5.01, "c": 24.564}, "sites": [["Y", "6c", 0, 0, 0.1229], ["Y", "6c", 0, 0, 0.373], ["Cu", "3a", 0, 0, 0], ["Zn", "6c", 0, 0, 0.2502], ["Ga", "3b", 0, 0, 0.5]], "relaxed_in": "r²SCAN", "starting_structure": "a calculated one from the Alexandria database"}, "ground_state": {"method": "r²SCAN", "program": "dft", "energy_above_hull_meV_per_atom": 36, "magnetic_order": "none"}, "notes_on_the_results": {"notes": ["The plasma frequency is 3.74 eV in the ab plane and 3.82 along c, with a root mean square of 3.77. On their own k-mesh, these sums have 0.78 states per eV and atom at the Fermi level.", "The resistivity times λ is 14.6 × 10⁻¹⁶ Ω m² in the ab plane and 14.7 along c, with a harmonic mean of 14.6."]}, "run_times": {"this_property": ["r²SCAN single point with band energies (8 atoms, 256 k-points, bands at 58 k-points): 16 s on 4 vCPUs (AMD EPYC).", "r²SCAN single point with band energies, 6 runs (8 atoms, 256 k-points): from 8 s (bands at 132 k-points) to 17 s (bands at 826 k-points) on 16 vCPUs (AMD EPYC), summing to 70 s.", "BoltzTraP2, band interpolation and Boltzmann transport, 4 runs (8 atoms, 6 bands): from 4 s (58 irreducible k-points) to 8 s (826 irreducible k-points) on 4 vCPUs (AMD EPYC), summing to 20 s.", "Together these used 21 vCPU-minutes."]}}